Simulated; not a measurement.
{"title": "Dissociative adsorption, on Mo(110), with half a layer of O in threefold hollows (2×1): MoO₂Cl₂ dissociates at its bond to Cl", "sort": "dissociative adsorption", "process": "Steps of this sort occur in chemical vapour and atomic layer deposition. These molecules and this surface are one of many combinations that were calculated for comparison, and need not be a working process.", "equation": "MoO₂Cl₂ → MoO₂Cl* + Cl*", "notation": "A star marks what is bound to the surface.", "surface": "Mo(110), with half a layer of O in threefold hollows (2×1)", "molecules": ["MoO₂Cl₂, dichlorodioxomolybdenum"], "series": [{"series": "on several surfaces: MoO₂Cl₂ dissociates at its bond to Cl", "what_changes": "the surface", "here": "Mo(110), with half a layer of O in threefold hollows (2×1)"}], "method": {"slab": "The slab was cut from the bulk crystal, with 4 atomic layers. The lowest 2 are held at the bulk's places. The cell has r²SCAN+rVV10's own lattice constants. The pattern of O is borrowed from W(110). For this record DFT relaxed all but the 32 held atoms of the slab's 72 (Mo₆₄O₈), in a periodic cell of 10.89 by 10.89 Å at 109° (1.12 nm²) that is 25 Å high.", "dft": "Plane-wave PAW DFT in our DFT code, with a cutoff of 540 eV (around which the plane waves fade out), a 3×3 mesh of k-points centred on Γ, Gaussian smearing of 0.2 eV and a dipole correction. Each gas is one molecule in a box, at the same cutoff. Structures were converged on r²SCAN+rVV10's own forces, to 0.03 eV/Å unless a doubt says otherwise, by our optimiser, in which a learned potential only chooses the next point. Each energy is then a single point with a search for lower electronic states, magnetic ones included. The values in rev-vdW-DF2 and RPBE are such single points on r²SCAN+rVV10's structures, and not those methods' own minima or saddles. RPBE has no dispersion term, so can put a state that dispersion binds, as it does a large adsorbed molecule, far too high.", "search": "Paths were searched with the potential PET-MAD (PET-MAD-S 1.6, learned from r²SCAN without spin), with D3(BJ) added. From 18 choices of reacting atoms it relaxed 321 poses with the bonds half made, tried to climb from 48 of them to saddles, and drove the bonds from 30 other starts, and found 44 paths, repeats included. The choices were of these sorts: with the molecule's Mo brought to an O atom bonded to three Mo, and its Cl to a Mo atom bonded to ten Mo and one O; with the molecule's Mo brought to an O atom bonded to three Mo, and its Cl to a Mo atom bonded to ten Mo and two O; over one Mo atom; with the molecule's Mo brought to a Mo atom bonded to ten Mo and one O, and its Cl to a Mo atom bonded to ten Mo and one O; with the molecule's Mo brought to a Mo atom bonded to ten Mo and two O, and its Cl to a Mo atom bonded to ten Mo and one O; with the molecule's Mo brought to a Mo atom bonded to ten Mo and one O, and its Cl to a Mo atom bonded to ten Mo and two O; with only the ligand brought to a Mo atom bonded to ten Mo and one O. A second learned potential made 173 further searches for saddles and relaxed 200 poses of the adsorbed gas. The path that is given began as the second potential's proposal. 12 of the lowest paths were then tried in DFT. The record gives one that runs downhill from the gas if there is one, and otherwise the lowest, preferring those without side reactions. Each saddle has a negative curvature in DFT, and was followed down on both sides. A lower path, or another reaction altogether, may exist. Any barrier between the gas and the path's start wasn't searched for in DFT.", "zero_point_terms": "They are harmonic, from the vibrations of 6 atoms at and around the reacting bonds, with all the others held. Each is for r²SCAN+rVV10's own states, and needn't suit a method whose value is between others.", "warnings": "The optimiser's points go through the program's interface for dynamics, which can warn of a trajectory's energy whenever the search jumps to an unrelated structure. A real change of electronic state at a given structure shows against its single point, and is then listed as a doubt."}, "known_errors": ["This sort of step missed our check against measurements. Against 10 barriers from the gas to the dissociation of H₂, CH₄ and NH₃ on elemental metals, derived from experiments, r²SCAN+rVV10 was off by 0.34 eV on average (55% of their mean size), and too low in 9. Of 24 differences over 0.3 eV between those cases, r²SCAN+rVV10 had the right sign in 24, and was off by 0.26 eV (35%) on average. Most of the references are for a rigid face, where ours relaxes. That of H₂ on Ru is on the way in from the gas, where ours is a later saddle. No precursor was checked.", "In 97 random steps of this kind, searched with one potential, a second search with twice the tries found a path more than 0.1 eV lower, or one with no barrier, in 16, where barriers averaged 0.9 eV. Three slower ones hadn't ended, and neither search can find a mechanism that wasn't among its routes.", "On our structures, mostly of non-metals, VASP's single points repeated 133 of r²SCAN+rVV10's barriers to 0.008 eV on average (1% of their mean size), and 159 reaction energies to 0.012 eV (1%). A finer k-mesh moved such values by under 0.01 eV on average (under 1%), and by 0.17 eV at most.", "Energies are electronic ones, extrapolated to no smearing, with no zero-point, thermal or entropy terms and no spin–orbit coupling. They hold for this slab and coverage, and the slab's size wasn't varied for this case."], "doubts": ["Some of these results are doubtful; see the notes after them."], "reacting_bonds": {"site_and_mechanism": "with only the ligand brought to a Mo atom bonded to ten Mo and one O", "bonds_to_break": ["Mo73–Cl76"], "pairs_that_the_search_drew_together": ["Cl76–Mo49"]}, "outcome": "One saddle was found on the path.", "values": [{"quantity": "barrier, with further reactions", "definition": "The energy of the saddle less that of the path's start. It isn't that of the equation as written, since other bonds have changed too (in the path's start, Mo56–O75, Mo57–O75, Mo60–Mo73, Mo60–O75 and O72–Mo73 formed, and Mo73–O75 lengthened by over a fifth).", "eV": {"r²SCAN+rVV10": 0.1, "rev-vdW-DF2": 0.34, "RPBE": 0.57}, "agreement": "The slab's 2 methods with dispersion span 0.24 eV.", "zero_point_term_to_add_eV": {"r²SCAN+rVV10": -0.03}}, {"quantity": "saddle's energy from the gas", "definition": "The energy of the saddle less that of the reactants apart. It's negative where the saddle lies below the gas's level.", "eV": {"r²SCAN+rVV10": -2.3, "rev-vdW-DF2": -1.7, "RPBE": -0.02}, "agreement": "The slab's 2 methods with dispersion agree on the sign, and span 0.60 eV, or 26% of r²SCAN+rVV10's value.", "zero_point_term_to_add_eV": {"r²SCAN+rVV10": -0.01}}, {"quantity": "reverse barrier", "definition": "The energy of the saddle less that of the path's end.", "eV": {"r²SCAN+rVV10": 0.46, "rev-vdW-DF2": 0.44, "RPBE": 0.06}, "agreement": "The slab's 2 methods with dispersion span 0.02 eV, or 4% of r²SCAN+rVV10's value.", "zero_point_term_to_add_eV": {"r²SCAN+rVV10": -0.03}}, {"quantity": "reaction energy", "definition": "The energy of the path's end less that of the reactants apart. It's negative where the step releases energy. The product is the minimum in which this path ends, and may not be the lowest.", "eV": {"r²SCAN+rVV10": -2.76, "rev-vdW-DF2": -2.14, "RPBE": -0.07}, "agreement": "The slab's 2 methods with dispersion agree on the sign, and span 0.62 eV, or 22% of r²SCAN+rVV10's value. RPBE, without dispersion, has the same sign as r²SCAN+rVV10.", "zero_point_term_to_add_eV": {"r²SCAN+rVV10": 0.02}}, {"quantity": "reaction energy to the lowest product found", "definition": "The same equation's energy, to the lowest product of a separate search over sites and conformers, which a learned potential proposed and DFT relaxed. No path to that product was calculated. This case's series take this value. Its route or site, before it relaxed: with the molecule's Mo brought to an O atom bonded to three Mo, and its Cl to a Mo atom bonded to ten Mo and one O. In it O65 is bonded to Mo53, Mo73, Mo49 and Mo54; Mo73 is bonded to O74, O75, O65, Cl76, Mo53, Mo54, Mo58 and Mo57; Cl77 is bonded to Mo49, Mo61 and Mo50.", "eV": {"r²SCAN+rVV10": -2.86, "rev-vdW-DF2": -2.41, "RPBE": -0.48}, "agreement": "The slab's 2 methods with dispersion agree on the sign, and span 0.45 eV, or 16% of r²SCAN+rVV10's value. RPBE, without dispersion, has the same sign as r²SCAN+rVV10."}], "rate_constants": {"about": "log₁₀ of rates in s⁻¹ over one saddle at one site, by harmonic transition-state theory. Each takes its method's energies, and r²SCAN+rVV10's quantum vibrations of the atoms that the zero-point terms cover, with those under 50 cm⁻¹ raised to that. The spread is that of the methods with dispersion. It isn't the whole error, since tunnelling, other paths, anharmonic motion and the other atoms' entropy are left out. None is given where a barrier is too low for the theory, or from a molecule that the method binds by under 3kT. They haven't been checked against measurements, and aren't rates of growth or etching.", "tables": [{"of": "Backwards from the path's end over the saddle.", "rates": [{"celsius": 100, "log10_per_second": {"r²SCAN+rVV10": 7.4, "rev-vdW-DF2": 7.6, "RPBE": null}, "spread_in_decades": 0.2}, {"celsius": 200, "log10_per_second": {"r²SCAN+rVV10": 8.6, "rev-vdW-DF2": 8.8, "RPBE": null}, "spread_in_decades": 0.2}, {"celsius": 300, "log10_per_second": {"r²SCAN+rVV10": 9.5, "rev-vdW-DF2": 9.6, "RPBE": null}, "spread_in_decades": 0.1}, {"celsius": 400, "log10_per_second": {"r²SCAN+rVV10": 10.1, "rev-vdW-DF2": 10.2, "RPBE": null}, "spread_in_decades": 0.1}]}]}, "notes": ["In the potential, 11 of the 44 paths that were found reached the product with no saddle."], "states": {"about": "All of these are r²SCAN+rVV10's, unless a key names another method. An atom's number is its place in the cell, and a bonded neighbour is any atom within about 1.3 times the sum of the covalent radii, which at a saddle can be a mere contact. Energies count from the surface before the step, with any arriving gas far away. An imaginary wavenumber is from DFT's curvature along a direction that the optimiser's model gave, so its size is a lower limit. Atoms' moments are Hirshfeld's. Where a molecule has no bound empty level, its LUMO is a state of its box. A d band's centre is taken from 10 eV below the Fermi level to 5 eV above. The dipole is the whole cell's, and is positive where its positive end is on top.", "in_order": [{"state": "the surface before the step", "is": "a minimum", "bonded_neighbours_Å": {"Mo49": "O65 2.02, 10 Mo at 2.60 to 3.18"}, "bader_charges_e": {"Mo49": 0.37}, "work_function_eV": 5.17, "d_band_centres_from_the_fermi_level_eV": {"Mo49": -0.53}, "dipole_e_Å": -0.25}, {"state": "the arriving gas", "is": "a molecule of MoO₂Cl₂", "lengths_Å": {"Mo73–Cl76": 2.25}, "bonded_neighbours_Å": {"Mo73": "O74 1.68, O75 1.68, Cl77 2.25, Cl76 2.25", "Cl76": "Mo73 2.25"}, "bader_charges_e": {"Mo73": 2.46, "Cl76": -0.48}, "homo_lumo_gap_eV": {"r²SCAN+rVV10": 4.18}}, {"state": "the path's start", "is": "a minimum", "energy_eV": -2.41, "lengths_Å": {"Mo73–Cl76": 2.29, "Cl76–Mo49": 4.93}, "bonded_neighbours_Å": {"Mo49": "O65 2.01, 10 Mo at 2.60 to 3.20", "Mo73": "O74 1.66, O72 2.05, O75 2.07, Cl77 2.28, Cl76 2.29, Mo60 2.93", "Cl76": "Mo73 2.29"}, "bader_charges_e": {"Mo49": 0.39, "Mo73": 2.26, "Cl76": -0.5, "sum over the atoms from the gas": -0.62}, "moments_muB": {"cell": 0.35, "Mo49": 0.0, "Mo73": 0.4, "Cl76": 0.04}, "work_function_eV": 5.97, "dipole_e_Å": -0.74, "other_bonds_since_the_reactants": "Mo56–O75, Mo57–O75, Mo60–Mo73, Mo60–O75 and O72–Mo73 formed, and Mo73–O75 lengthened by over a fifth"}, {"state": "the saddle", "is": "a saddle", "energy_eV": -2.3, "lengths_Å": {"Mo73–Cl76": 2.78, "Cl76–Mo49": 2.72}, "imaginary_wavenumber_per_cm": 79, "bonded_neighbours_Å": {"Mo49": "O65 2.04, 10 Mo at 2.57 to 3.21, Cl76 2.72", "Mo73": "O74 1.65, O75 1.95, O72 2.03, O69 2.38, Cl77 2.29, Cl76 2.78, Mo61 3.22, Mo60 3.33, Mo57 3.33", "Cl76": "Mo61 2.67, Mo49 2.72, Mo73 2.78"}, "bader_charges_e": {"Mo49": 0.53, "Mo73": 2.35, "Cl76": -0.59, "sum over the atoms from the gas": -0.59}, "moments_muB": {"cell": 0.95, "Mo49": 0.0, "Mo73": 0.76, "Cl76": 0.02}, "work_function_eV": 5.65, "dipole_e_Å": -0.54, "other_bonds_since_the_reactants": "Mo57–Mo73, Mo57–O75, Mo60–Mo73, Mo60–O75, Mo61–Mo73, Mo61–Cl76, O69–Mo73 and O72–Mo73 formed"}, {"state": "the path's end", "is": "a minimum", "energy_eV": -2.76, "lengths_Å": {"Mo73–Cl76": 3.67, "Cl76–Mo49": 2.47}, "bonded_neighbours_Å": {"Mo49": "O65 2.07, Cl76 2.47, 10 Mo at 2.61 to 3.20", "Mo73": "O74 1.67, O75 1.99, O69 2.01, O72 2.06, Cl77 2.45, Mo57 2.86, Mo61 3.20, Mo60 3.26", "Cl76": "Mo49 2.47, Mo61 2.64, Mo50 2.67"}, "bader_charges_e": {"Mo49": 0.56, "Mo73": 2.29, "Cl76": -0.56, "sum over the atoms from the gas": -0.75}, "moments_muB": {"cell": 0.85, "Mo49": 0.0, "Mo73": 0.82, "Cl76": 0.0}, "work_function_eV": 5.27, "dipole_e_Å": -0.31, "other_bonds_since_the_reactants": "Mo50–Cl76, Mo56–O75, Mo57–Mo73, Mo57–O75, Mo57–Cl77, Mo60–Mo73, Mo60–O75, Mo61–Mo73 and 3 more formed"}]}, "structures": {"about": "Positions in Å of the reacting groups and the atoms that hold them, with the vacuum along +z. The slab is periodic in its plane, so two bonded atoms may be printed a cell apart. The minima and saddles are r²SCAN+rVV10's.", "the path's start": "Mo49 3.50 5.21 12.64; Mo50 2.60 7.79 12.64; Mo56 -3.64 2.56 12.71; Mo57 -2.00 5.24 12.68; Mo60 -0.99 2.57 12.61; Mo61 0.90 5.09 12.67; O69 -0.47 6.04 13.84; O72 0.46 3.47 13.91; Mo73 -0.79 3.08 15.49; O74 -0.93 1.50 15.95; O75 -2.13 3.55 13.99; Cl76 0.99 3.89 16.68; Cl77 -2.27 4.24 16.78", "the saddle": "Mo49 3.54 5.17 12.73; Mo50 2.61 7.82 12.61; Mo56 -3.65 2.53 12.68; Mo57 -2.00 5.19 12.68; Mo60 -1.04 2.59 12.67; Mo61 0.97 5.18 12.65; O69 -0.47 6.04 13.83; O72 0.50 3.47 13.82; Mo73 -0.38 4.30 15.44; O74 -0.21 3.06 16.53; O75 -1.87 3.82 14.27; Cl76 2.13 5.42 15.05; Cl77 -1.26 5.98 16.72", "the path's end": "Mo49 3.55 5.17 12.71; Mo50 2.58 7.82 12.69; Mo56 -3.63 2.54 12.71; Mo57 -2.04 5.22 12.68; Mo60 -0.98 2.54 12.62; Mo61 0.94 5.15 12.67; O69 -0.42 6.02 13.96; O72 0.43 3.52 13.99; Mo73 -0.91 4.51 15.21; O74 -0.58 4.29 16.83; O75 -2.12 3.42 14.06; Cl76 2.38 6.06 14.69; Cl77 -2.94 5.89 15.22"}, "notes_on_the_results": {"doubts": ["Off the path, the search met a minimum at -2.51 eV in r²SCAN+rVV10, in which bonds have already changed (Mo56–O75, Mo57–O75, Mo60–Mo73, Mo60–O75 and O72–Mo73 formed, and Mo73–O75 lengthened by over a fifth). So there may be an easier way, and no value counts from it.", "By the path's start, Mo56–O75, Mo57–O75, Mo60–Mo73, Mo60–O75 and O72–Mo73 formed, and Mo73–O75 lengthened by over a fifth too. The equation doesn't show that, and the energies include it.", "A lower electronic state turned up at the path's end, and was relaxed there. The path itself was followed in a higher one.", "The single point of the path's start has a force of 0.34 eV/Å, where the run that made its structure had 0.02. That run had no spin, and the single point has moments.", "The single point of the saddle, whose energy is the one used, lies 0.22 eV below the run that made its structure, so the two are probably in different electronic states."]}, "run_times": ["search for the step's paths with the learned potential PET-MAD and D3(BJ), 2 runs (77 atoms): 1,986 to 2,057 s each on 16 vCPUs (AMD EPYC, Intel Xeon).", "first guesses at the step's saddles with the learned potential PET-MAD and D3(BJ), 2 runs (77 atoms): 275 s each on 16 vCPUs (AMD EPYC).", "searches for saddles and their ends with a learned potential, and not DFT, 6 runs (77 atoms): 13 to 102 s each on one shared H100.", "turning groups about their bonds, with no energies, 2 runs: 1 to 3 s each on 4 vCPUs (AMD EPYC).", "relaxations with a learned potential, and not DFT, 3 runs (77 atoms): 41 to 47 s each on one shared H100.", "checks of the proposed structures with the learned potential PET-MAD and D3(BJ), 3 runs (77 atoms): 15 to 120 s each on 8 vCPUs (AMD EPYC, Intel Xeon).", "r²SCAN+rVV10 relaxation in our DFT code, with the learned potential PET-MAD choosing the steps, 15 runs (72 to 77 atoms): 118 to 979 s each on 16 vCPUs (AMD EPYC, Intel Xeon).", "r²SCAN+rVV10 single point in our DFT code, with a search for lower electronic states, 18 runs (72 to 77 atoms): 792 to 5,693 s each on 16 vCPUs (AMD EPYC, AMD EPYC 9755, Intel Xeon, Intel Xeon 6975P-C, Intel Xeon Platinum 8259CL).", "r²SCAN+rVV10 relaxation of a molecule in our DFT code, with the learned potential PET-MAD choosing the steps (5 atoms): 17 s on 8 vCPUs (AMD EPYC).", "r²SCAN+rVV10 single point of a molecule in our DFT code, with a search for lower electronic states (5 atoms): 25 s on 8 vCPUs (AMD EPYC).", "r²SCAN+rVV10 search for saddles and their ends in our DFT code, with the learned potential PET-MAD choosing the steps, 2 runs (77 atoms): 9,783 to 54,313 s each on 16 vCPUs (AMD EPYC, Intel Xeon).", "r²SCAN+rVV10 relaxation in our DFT code, with the learned potential PET-MAD choosing the steps, 6 runs (77 atoms): 366 to 749 s each on 32 vCPUs (AMD EPYC).", "r²SCAN+rVV10 single point in our DFT code, with a search for lower electronic states, 8 runs (77 atoms): 234 to 580 s each on 32 vCPUs (AMD EPYC).", "search for the lowest product with the learned potential PET-MAD and D3(BJ) (77 atoms): 440 s on 16 vCPUs (AMD EPYC).", "rev-vdW-DF2 single point of a molecule in our DFT code, with a search for lower electronic states (5 atoms): 18 s on 8 vCPUs (AMD EPYC).", "RPBE single point of a molecule in our DFT code, with a search for lower electronic states (5 atoms): 9 s on 8 vCPUs (AMD EPYC).", "rev-vdW-DF2 single point in our DFT code, with a search for lower electronic states, 4 runs (72 to 77 atoms): 294 to 752 s each on 16 vCPUs (AMD EPYC, Intel Xeon, Intel Xeon 6975P-C).", "RPBE single point in our DFT code, with a search for lower electronic states, 4 runs (72 to 77 atoms): 341 to 1,747 s each on 16 vCPUs (AMD EPYC, AMD EPYC 9755, Intel Xeon).", "r²SCAN+rVV10 force constants by finite differences in our DFT code, 5 runs (72 to 77 atoms): 423 to 2,156 s each on 16 vCPUs (AMD EPYC, AMD EPYC 9755, Intel Xeon, Intel Xeon 6975P-C).", "r²SCAN+rVV10 force constants by finite differences in our DFT code (5 atoms): 70 s on 8 vCPUs (AMD EPYC).", "r²SCAN+rVV10 search for saddles and their ends in our DFT code, with the learned potential PET-MAD choosing the steps (77 atoms): 2,054 s on 32 vCPUs (AMD EPYC).", "rev-vdW-DF2 single points on 3 structures in our DFT code, with a search for lower electronic states (77 atoms): 517 s on 32 vCPUs (AMD EPYC).", "RPBE single points on 3 structures in our DFT code, with a search for lower electronic states (77 atoms): 1,266 s on 32 vCPUs (Intel Xeon).", "r²SCAN+rVV10 force constants by finite differences in our DFT code, 2 runs (77 atoms): 1,730 to 5,133 s each on 32 vCPUs (AMD EPYC, Intel Xeon).", "rev-vdW-DF2 single point in our DFT code, with a search for lower electronic states (77 atoms): 193 s on 32 vCPUs (AMD EPYC).", "RPBE single point in our DFT code, with a search for lower electronic states (77 atoms): 141 s on 32 vCPUs (AMD EPYC)."]}